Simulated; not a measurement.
{"material": "P4/mmm CoPt(100) on Im-3m Nb(110)", "family": "joints between two conductors", "design": {"substrate": "Nb", "film": "CoPt", "fit": 1}, "method": "One abrupt interface between two stoichiometric slabs in vacuum, at 0 K, with the film strained to the substrate. Indices are on the axes of each space group's standard setting. Each crystal was relaxed beforehand in r²SCAN+rVV10 in VASP. The learned potential PET-MAD ranked its faces and endings, and with D3 chose the arrangement, and but for magnetic metals and some other magnets set the film's thinning and inner displacements and each slab's far face, which DFT holds as they are. r²SCAN+rVV10 in our DFT code (PAW, 480 eV, dipole correction) relaxed up to 6 Å on each side of the interface, and the same atoms of each slab alone, for up to three pairs of endings. The values are those of the pair with the highest work of separation less the cost of its two cuts, which is the potential's less what the bare slabs gain in DFT.", "check_against_measurements": {"summary": "The works were compared with published values for 30 pairs. The 6 pairs of solid elements, whose values rest on estimated surface energies, were 0.27 J/m² off (root mean square), but the 24 of a metal on a carbide, nitride or boride, mostly measured as liquid drops and then raised by 28% (the median by which the solid metals' calculated surface energies exceed their liquids' measured surface tensions), were 1.3 J/m² too high on average, and their differences hardly beat predicting none (1.15 against 1.26 J/m²). The work functions of 41 faces, nearly all of elements, were 0.31 eV off, and 0.11 eV too low on average. Works between other compounds, and the distance, are unchecked. About a fifth of the library was added after this comparison: most of its magnets, ordered alloys and semimetals, every crystal of over 24 atoms, and those with Pr, Nd or a noble gas.", "properties": {"work of separation": {"bar": "missed, with an error in a change of 1.18 J/m², against a bar of 0.45 and 1.44 for predicting no change", "least_change_taken_as_resolved": "1.45 J/m²"}, "contact potential": {"bar": "missed, with an error in a change of 0.41 eV, against a bar of 0.30 and 0.82 for predicting no change", "least_change_taken_as_resolved": "0.45 eV"}}}, "warnings": ["Nothing tests how far the two crystals would react in time, or whether this interface could be grown. Other faces, endings or oxygen contents can give very different values."], "substrate": {"formula": "Nb", "space_group": "Im-3m", "lattice_lengths_A": [3.294, 3.294, 3.294], "face": "(110)", "cells_in_the_ending": 1, "outer_planes_before_relaxing": "Nb, Nb at 2.3 Å", "bare_work_function_eV": 4.69}, "film": {"formula": "CoPt", "space_group": "P4/mmm", "lattice_lengths_A": [2.672, 2.672, 3.711], "face": "(100)", "cells_in_the_ending": 1, "outer_planes_before_relaxing": "Pt, Co at 1.3 Å, Pt at 2.7 Å", "on_the_relaxed_bare_face": "each element's outermost atom lies at a depth of 0.0 Å for Pt and 1.3 Å for Co", "note": "The lattice lengths are the unstrained crystal's, and the bare levels the strained film's.", "bare_work_function_eV": 4.73}, "fit": "3 cells of CoPt(100) on 4 of Nb(110), with [011] along [1-10], in 30.7 Å² and 50 atoms; the film is strained by +2.5% and +0.7% in the plane and −1.7% along its normal", "values": {"work_of_separation_J_per_m2": 5.28, "shortest_distance_across_A": 2.63, "contact_potential_eV": 0.04}, "standard_errors": {}, "definitions": {"work_of_separation_J_per_m2": "The energy to part the interface into two relaxed slabs, with the film still strained.", "shortest_distance_across_A": "The shortest distance between an atom of the substrate and one of the film.", "contact_potential_eV": "The film's work function less the substrate's, on the bare faces that join."}, "search": ["the learned potential PET-MAD, with D3's dispersion, relaxed 32 placings of 2 pairs of endings, and has a work of separation of 6.03 J/m² for this one", "CoPt ends, before relaxing and in one cell of its face, in Pt, Co at 1.3 Å, Pt at 2.7 Å", "CoPt's (100) is (110) on the fcc-like axes that are often used for it", "the potential has no spin, and was given Ni in place of Co", "in the search, ferromagnetic CoPt kept its bulk's structure throughout"], "other_endings": ["in the same DFT with CoPt ending in Co, Pt at 1.3 Å, Co at 2.7 Å, which ranks 0.41 J/m² behind: contact potential −0.14 eV and work of separation 4.52 J/m², with a bare work function of 4.55 eV for CoPt and Co–Nb nearest across (its joined cell's furthest atom, of Pt, moved 0.21 Å)"], "bonding": "shortest distance across 2.63 Å (Pt–Nb, the film's atom first); contacts within 1.17 times their covalent radii and 0.7 Å of both atoms' shortest: Pt–Nb 39.1 per nm² at 2.63–3.23 Å, Co–Nb 6.5 per nm² at 3.24 Å", "structure": {"cell_A": [[-3.804, 2.69, 0.0], [-3.804, -5.379, 0.0], [0.0, 0.0, 38.4]], "symbols": "Nb Nb Nb Nb Nb Nb Nb Nb Nb Nb Nb Nb Nb Nb Nb Nb Nb Nb Nb Nb Co Pt Co Pt Co Pt Co Pt Co Pt Co Pt Co Pt Co Pt Co Pt Co Pt Co Pt Co Pt Co Pt Co Pt Co Pt", "substrate_atoms": 20, "positions_from_the_learned_potential_A": [[-4.76, -2.69, 7.69], [-3.81, -1.35, 9.91], [-4.75, -2.69, 12.26], [-3.75, -1.3, 14.64], [-4.67, -2.76, 16.72], [-5.71, -0.0, 7.69], [-0.95, -1.35, 9.91], [-1.9, -2.69, 12.26], [-0.98, -1.38, 14.64], [-5.62, -0.14, 17.17], [-2.86, -0.0, 7.69], [-1.9, 1.34, 9.91], [-2.85, -0.0, 12.26], [-1.94, 1.33, 14.55], [-2.91, 0.17, 17.16], [-3.81, 2.69, 7.69], [-2.86, -4.04, 9.91], [0.0, 0.0, 12.26], [-6.6, -1.32, 14.55], [-3.85, -5.3, 16.72], [-5.53, -0.43, 30.71], [-3.63, -1.78, 29.4], [-5.53, -0.43, 28.09], [-3.63, -1.78, 26.77], [-5.53, -0.43, 25.46], [-3.63, -1.78, 24.15], [-5.53, -0.43, 22.84], [-3.63, -1.78, 21.52], [-5.53, -0.43, 20.21], [-3.63, -1.78, 18.9], [-4.26, -4.02, 30.71], [-6.16, -2.67, 29.4], [-4.26, -4.02, 28.09], [-6.16, -2.67, 26.77], [-4.26, -4.02, 25.46], [-6.16, -2.67, 24.15], [-4.26, -4.02, 22.84], [-6.16, -2.67, 21.52], [-4.26, -4.02, 20.21], [-6.16, -2.67, 18.9], [-3.0, 0.46, 30.71], [-1.09, -0.88, 29.4], [-3.0, 0.46, 28.09], [-1.09, -0.88, 26.77], [-3.0, 0.46, 25.46], [-1.09, -0.88, 24.15], [-3.0, 0.46, 22.84], [-1.09, -0.88, 21.52], [-3.0, 0.46, 20.21], [-1.09, -0.88, 18.9]], "relaxed_positions_A": [[-4.76, -2.69, 7.69], [-3.81, -1.35, 9.91], [-4.75, -2.69, 12.26], [-3.78, -1.31, 14.59], [-4.69, -2.74, 16.73], [-5.71, -0.0, 7.69], [-0.95, -1.35, 9.91], [-1.9, -2.69, 12.26], [-0.96, -1.37, 14.59], [-5.63, -0.1, 17.06], [-2.86, -0.0, 7.69], [-1.9, 1.34, 9.91], [-2.85, 0.0, 12.26], [-1.93, 1.34, 14.52], [-2.9, 0.12, 17.05], [-3.81, 2.69, 7.69], [-2.86, -4.04, 9.91], [0.0, 0.0, 12.26], [-6.62, -1.33, 14.52], [-3.85, -5.32, 16.73], [-5.53, -0.44, 30.78], [-3.63, -1.78, 29.46], [-5.53, -0.44, 28.15], [-3.63, -1.78, 26.84], [-5.53, -0.44, 25.53], [-3.63, -1.78, 24.21], [-5.53, -0.43, 22.89], [-3.64, -1.77, 21.57], [-5.63, -0.45, 20.27], [-3.68, -1.67, 18.92], [-4.26, -4.02, 30.78], [-6.16, -2.68, 29.46], [-4.26, -4.02, 28.15], [-6.16, -2.68, 26.84], [-4.26, -4.02, 25.53], [-6.16, -2.68, 24.21], [-4.26, -4.02, 22.88], [-6.17, -2.68, 21.57], [-4.27, -4.02, 20.27], [-6.17, -2.68, 18.91], [-2.99, 0.46, 30.78], [-1.09, -0.88, 29.46], [-2.99, 0.46, 28.15], [-1.09, -0.88, 26.84], [-2.99, 0.46, 25.53], [-1.09, -0.88, 24.21], [-2.99, 0.46, 22.89], [-1.09, -0.9, 21.57], [-2.91, 0.47, 20.27], [-1.05, -1.0, 18.92]], "largest_force_eV_per_A": 0.047}, "run_times": ["structure search with the learned potential PET-MAD and D3 (50 atoms): 113 s on 16 vCPUs (AMD EPYC).", "r²SCAN+rVV10 relaxation of a slab in our DFT code, 5 runs (20 to 50 atoms): 25 to 3,274 s each on 16 vCPUs (AMD EPYC, Intel Xeon).", "r²SCAN+rVV10 single point of a slab in our DFT code, 5 runs (20 to 50 atoms): 40 to 610 s each on 16 vCPUs (AMD EPYC, Intel Xeon)."]}